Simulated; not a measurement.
{"formula": "Sr3As4", "space_group": "Fdd2", "property": "point defect", "of": {"defect": "Sn on As's site", "site": ["As", "16b", 0.0859, 0.4978, 0.001]}, "method": {"name": "DD-RSH-CAM supercell at one k-point, with the atoms held where r²SCAN+rVV10 left them after a search in PBEsol, and corrected for its size", "program": "VASP 6.6.1, with our DFT code for the band gap and the permittivities, and pydefect 0.10.1 for the correction", "known_error": "Four deep acceptors' levels were 0.4 to 1.2 eV deeper than measured."}, "notes": ["Charges from +1 to −1 were calculated, in a supercell of 56 atoms whose images lie 12.0 Å apart. There, at one mean-value k-point, away from Γ, VASP relaxed twelve defect structures with PBEsol, and then, with r²SCAN+rVV10, the best at each charge that the defect held. A relaxation stops, often at its first step in the second functional, once it is predicted to gain under 4 meV more in the first or 8 meV in the second, and that gain is counted. One that runs out of steps may have up to 50 meV left. The size correction (after Kumagai and Oba) uses a static permittivity of 13.5 to 18.7 by axis. Of two sites it is on the one that is lowest at a charge of −1, by 0.54 eV in PBEsol. Its other charges were started only there, and on another site its levels may differ.", "VASP then ran DD-RSH-CAM on four of the defect's structures and on the perfect cell, with the atoms held. Those are the states that were stable in r²SCAN or might become so, and the hybrid hasn't tested any other charge. The valence-band top is the perfect cell's highest level, moved by r²SCAN's step from its k-point to the true top, and the gap of 1.2 eV is DD-RSH-CAM's by our DFT code. DD-RSH-CAM's share of exact exchange falls from 100% at short range to 10% at long range, which is the inverse of the crystal's electronic permittivity, and is half way between at 0.4 Å.", "Only the nearest neighbours are listed, so longer bonds may be left out."], "caution": "Some of these results are doubtful; see the notes after them.", "structure": {"cell": {"a": 14.845, "b": 17.854, "c": 5.975}, "sites": [["Sr", "8a", 0, 0, 0], ["Sr", "16b", 0.002, 0.1672, 0.4745], ["As", "16b", 0.0859, 0.3299, 0.4811], ["As", "16b", 0.0859, 0.4978, 0.001]], "relaxed_in": "r²SCAN+rVV10", "starting_structure": "a measured one from the Crystallography Open Database"}, "values": {"host_band_gap_eV": 1.2, "stable_charges": [1, 0, -1], "transition_levels": [{"charges": "+1/0", "above_valence_band_eV": 0.16, "below_conduction_band_eV": 1.04}, {"charges": "0/-1", "above_valence_band_eV": 0.68, "below_conduction_band_eV": 0.52}]}, "ground_state": {"method": "r²SCAN+rVV10", "program": "our DFT code", "energy_above_hull_meV_per_atom": 0, "magnetic_order": "none"}, "notes_on_the_results": {"notes": ["As the Fermi level rises through the gap, the defect's charge goes from +1 to 0, then −1. (+1/0) lies 0.16 eV above the valence-band top and 1.04 eV below the conduction-band bottom. (0/−1) lies 0.68 eV above the valence-band top and 0.52 eV below the conduction-band bottom.", "Counting from the valence-band top, the study from r²SCAN+rVV10's energies, in HSE06's gap of 1.1 eV, has (+1/0) unsettled at 0.06 eV; (0/−1) at 0.61 eV. That puts (0/−1) 0.54 eV below HSE06's conduction-band bottom. That study's energy at a charge of 0 isn't plain r²SCAN's, whose self-interaction tends to spread a carrier. The trapped hole's energy is taken from its orbital, as calculated in the same structure without that carrier.", "At a charge of −1, it has 2 As at 2.71 Å and 4 Sr at 3.19 to 3.28 Å, where As had 2 As at 2.47 to 2.55 Å and 4 Sr at 3.19 to 3.25 Å. At a charge of 0, with one unpaired electron and 50% of the atoms' spin on one Sn, it has 2 As at 2.61 to 2.75 Å, where As had 2 As at 2.47 to 2.55 Å. At a charge of +1, it has 2 As at 2.58 to 2.67 Å, where As had 2 As at 2.47 to 2.55 Å, and lies 0.3 Å off the site.", "With self-interaction taken out, the study in r²SCAN traps a hole 0.61 eV from the valence-band top, at a charge of 0. Methods can differ by half an eV or more on such a carrier, even on one structure.", "The remaining notes are on the crystal's structure and ground state.", "At its size, the gap in r²SCAN+rVV10 is typically 20 to 40% too narrow, by our tests, and can be under half the real one."]}, "run_times": {"this_property": ["Our DFT code, r²SCAN DFPT permittivity and Born charges with their ground state (14 atoms, 81 k-points, further k-points of its own for the field's response): 1.8 min on 16 vCPUs (AMD EPYC).", "Our DFT code, RPA@r²SCAN dielectric matrix at one q-point with its ground state (14 atoms, 3 k-points, 1,652 empty bands, 150 eV screening cutoff): 91 s on 16 vCPUs (AMD EPYC).", "Our DFT code, DD-RSH-CAM single point (14 atoms, 45 k-points): 3.3 min on 16 vCPUs (AMD EPYC).", "Our DFT code, DD-RSH-CAM's screened stand-in single point with band energies (14 atoms, 45 k-points, bands at 3 k-points): 5.5 min on 16 vCPUs (AMD EPYC).", "Our DFT code, r²SCAN single point, 2 runs (14 atoms): 14 s (24 k-points) and 41 s (160 k-points) on 4 vCPUs (AMD EPYC).", "Our DFT code, r²SCAN single point with band energies (14 atoms, 81 k-points, bands at 89 k-points): 86 s on 16 vCPUs (Intel Xeon).", "Our DFT code, r²SCAN single point with band energies, 2 runs (14 atoms): 36 s (75 k-points, bands at 4 k-points) and 38 s (81 k-points, bands at 18 k-points) on 4 vCPUs (AMD EPYC).", "Our DFT code, HSE06 single point with band energies (14 atoms, 45 k-points, bands at 3 k-points): 6.7 min on 16 vCPUs (Intel Xeon).", "Our DFT code, r²SCAN DFPT Γ-point phonons, permittivity and Born charges with their ground state (14 atoms, 81 k-points, further k-points of its own for the field's response): 3.0 min on 16 vCPUs (AMD EPYC).", "pydefect, finite-size charge corrections, 30 runs: 2 to 3 s each on 4 vCPUs, summing to 63 s.", "Its runs, timed or not, include those on the perfect crystal, and the semilocal search for the defect's structures."]}}